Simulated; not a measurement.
{"formula": "NiSi", "space_group": "Pmmn", "property": "surface energy and work function", "of": {"face": "(0 0 1)", "termination": "Ni, with Si at 0.87 Å beneath it as cut"}, "method": {"name": "r²SCAN on a slab", "program": "dft", "known_error": "In our r²SCAN tests, work functions were 0.2 eV too low on average and up to 0.7 (37 faces of 16 crystals), and five elements' mean surface energies within 21% of measurement; compounds' are untested."}, "notes": ["The slab has no spin, so any moment that Ni would take up at the face is left out.", "The surface stress is rough: in our test on one face of a metal, it went from 0.8 to 1.9 N/m with the mesh and the thickness.", "The cut breaks 41.3 Ni–Ni (2.65 Å) and 20.6 Ni–Si (2.34 Å) bonds per nm², for the two new faces together.", "The slab is bare and stoichiometric. A learned potential (PET-OMat) chose its cut and starting positions, from which r²SCAN relaxed it. A reconstruction may have been missed, and no other thickness was tried.", "The remaining notes are on the crystal's structure and ground state.", "The measured crystal that matches it was made under high pressure, and may be only metastable at normal pressure.", "A real form can lie above another if it is made at high pressure or temperature. DFT can also misrank two forms, as r²SCAN puts rutile above anatase, and hcp Co above bcc."], "values": {"surface_energy_J_per_m2": 1.67, "work_function_eV": 4.14, "tensile_surface_stress_averaged_over_directions_N_per_m": 0.9, "outer_atoms_move_out_from_slab_middle_A": {"Ni": -0.12}}, "measured": ["Measured on NiSi (Pnma): work function 4.7 eV.", "Measured on NiSi (Pnma): work function 4.84 eV.", "Measured on NiSi (Pnma): work function 4.82 eV."], "structure": {"origin_choice": 2, "cell": {"a": 2.963, "b": 3.272, "c": 4.669}, "sites": [["Ni", "2a", 0.25, 0.25, 0.1569], ["Si", "2a", 0.25, 0.25, 0.6566]], "relaxed_in": "r²SCAN", "starting_structure": "a measured one from the Crystallography Open Database", "slab": {"atoms": 12, "thickness_A": 14.0, "surface_cell": {"a": 2.96, "b": 3.27, "gamma": 90.0}}}, "ground_state": {"method": "r²SCAN", "program": "dft", "energy_above_hull_meV_per_atom": 61, "magnetic_order": "none"}, "notes_on_the_results": {"notes": ["The remaining notes are on the crystal's structure and ground state.", "The crystal lies 61 meV per atom above another structure of this formula, a measured one (COD 2300558) in space group Pnma."]}, "run_times": {"this_property": ["The learned potential PET-OMat, first guess at the structure, which DFT may not use (4 atoms): 8 s on 4 vCPUs (AMD EPYC).", "The learned potential PET-OMat, screening and relaxations of candidate slabs, 3 runs (at most 112 atoms): from 31 s (1 face) to 1.7 min (12 faces) on 16 vCPUs, summing to 2.8 min.", "r²SCAN relaxation in a fixed cell, 4 runs (cell with vacuum): from 10 s (12 atoms, 156 k-points, 4 steps) to 2.0 min (40 atoms, 56 k-points, 8 steps) on 16 vCPUs, summing to 3.1 min.", "r²SCAN single point, 4 runs: from 11 s (8 atoms, 2,400 k-points) to 1.7 min (40 atoms, 120 k-points, cell with vacuum) on 16 vCPUs, summing to 3.3 min.", "r²SCAN single point, 4 runs: from 16 s (4 atoms, 4,522 k-points) to 31 s (4 atoms, 4,680 k-points) on 4 vCPUs (AMD EPYC), summing to 91 s.", "Together these used 2.6 vCPU-hours.", "These runs were for 4 cuts of its faces together."]}}